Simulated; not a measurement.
{"formula": "V2O5", "space_group": "Pmmn", "property": "dielectric response", "method": {"name": "r²SCAN perturbation theory for the field, and r²SCAN+rVV10 finite displacements for the vibrations, at 0 K", "program": "dft", "known_error": "In our tests against measurements, in r²SCAN, electronic permittivities over 5, in transition metals' compounds, were typically 16% too high (12 crystals), and static ones under 20 in those compounds were 13% off (10, mostly measured at room temperature)."}, "notes": ["The indices and the reflectance, at normal incidence, hold well below the gap and above the vibrations, and the polarisability is by Clausius and Mossotti's relation. A single permittivity is a mean over directions, and the single index and the reflectance follow from the mean electronic permittivity. The principal indices are listed lowest first, and the birefringence is their spread.", "Tensors have x along a and y in the plane of a and b, and a Born tensor is that of the atom at its site's listed position, with a row for each direction of the field. An element's sites are numbered in the structure's order.", "The listed frequencies are harmonic, at Γ and transverse, with each degenerate set given once. Stability away from Γ wasn't calculated.", "The remaining notes are on the crystal's structure and ground state.", "A real form can lie above another if it is made at high pressure or temperature. DFT can also misrank two forms, as r²SCAN puts rutile above anatase, and hcp Co above bcc.", "In our tests on thirteen oxides of pentavalent V, the gap in r²SCAN was from 13% narrower than the measured one to 30% wider, and more often wider."], "caution": "The crystal's structure or ground state is in some doubt; see the notes after the results.", "values": {"static_permittivity": 18.1, "electronic_permittivity": 5.26, "ionic_permittivity": 12.9, "refractive_index": 2.29, "principal_refractive_indices": [1.973, 2.396, 2.482], "birefringence": 0.508, "reflectance_below_the_gap": 0.154, "electronic_polarisability_Å3_per_formula_unit": 12.1, "static_permittivity_tensor": [[22.8, 0, 0], [0, 26.5, 0], [0, 0, 5.13]], "electronic_permittivity_tensor": [[5.74, 0, 0], [0, 6.16, 0], [0, 0, 3.89]], "born_charges_e": [{"site": "V", "mean": 5.59, "tensor": [[6.35, 0, 0], [0, 6.75, -0.55], [0, -0.12, 3.66]]}, {"site": "O1", "mean": -2.95, "tensor": [[-0.99, 0, 0], [0, -7.09, 0], [0, 0, -0.76]]}, {"site": "O2", "mean": -1.22, "tensor": [[-0.61, 0, 0], [0, -0.62, 0.24], [0, 0.09, -2.43]]}, {"site": "O3", "mean": -2.89, "tensor": [[-5.25, 0, 0], [0, -2.59, 0.66], [0, 0.28, -0.85]]}], "infrared_active_frequencies_cm-1": [84, 162, 214, 283, 295, 308, 337, 366, 432, 481, 500, 636, 796, 1016, 1019], "permittivity_that_each_adds": [0.61, 0.02, 1.04, 0.04, 1.41, 0.01, 4.28, 0.0, 1.22, 0.15, 3.23, 0.01, 0.63, 0.0, 0.22], "other_optical_frequencies_cm-1": [64, 115, 153, 153, 155, 206, 210, 227, 287, 298, 299, 320, 327, 364, 411, 479, 494, 503, 543, 703, 703, 976, 1035, 1036], "highest_polar_longitudinal_frequency_cm-1": 1104}, "measured": ["The measured highest Raman-active phonon that isn't an LO mode is 994 cm⁻¹, by Raman spectroscopy, on a powder (Ruan et al., Nature Communications, 2022).", "A measured frequency includes anharmonicity, which a harmonic one leaves out, and a mode that the measurement doesn't see can lie higher.", "Measured: electronic permittivity 4.", "Measured: highest zone-centre phonon 996 cm⁻¹ (layered V2O5 (PDF 41-1426), powder, operando Raman spectroscopy).", "Measured: highest zone-centre phonon 992 cm⁻¹ (Raman spectroscopy).", "Measured: refractive index 2.42.", "Measured: static permittivity 13.84."], "structure": {"origin_choice": 2, "cell": {"a": 3.535, "b": 11.563, "c": 4.222}, "sites": [["V", "4e", 0.25, 0.1018, 0.1119], ["O", "2a", 0.25, 0.25, 1.0065], ["O", "4e", 0.25, 0.1032, 0.4853], ["O", "4e", 0.25, 0.5687, 0.9962]], "relaxed_in": "r²SCAN+rVV10", "starting_structure": "a measured one from the Crystallography Open Database"}, "ground_state": {"method": "r²SCAN+rVV10", "program": "dft", "energy_above_hull_meV_per_atom": 13, "magnetic_order": "none"}, "notes_on_the_results": {"notes": ["Of the 12.9 that the ions add to the mean permittivity, 4.28 comes from the vibration at 337 cm⁻¹ (kinetic energy 64% O and 36% V), 3.23 from that at 500 cm⁻¹ (86% O and 14% V) and 1.41 from that at 295 cm⁻¹ (72% O and 28% V). The lowest vibration that adds 0.1 or more is at 84 cm⁻¹ (55% V and 45% O), and adds 0.61. The polar vibrations' mean frequency, weighted by what each adds and taken over inverse squares, is 263 cm⁻¹.", "The lowest optical vibration's kinetic energy is 62% V and 38% O, and the highest one's 76% O and 24% V.", "The structure's symmetry forbids piezoelectricity.", "The remaining notes are on the crystal's structure and ground state.", "The crystal lies 13 meV per atom above another structure of this formula, one from our own calculations in space group P4/n."]}, "run_times": {"this_property": ["r²SCAN+rVV10 finite-difference Γ-point phonons with their ground state (14 atoms, 100 k-points): 3.3 min on 16 vCPUs (AMD EPYC).", "r²SCAN DFPT permittivity and Born charges with their ground state (14 atoms, 100 k-points, 400-point k-mesh for the field's response in a reduced basis): 73 s on 16 vCPUs (AMD EPYC).", "Together these used 73 vCPU-minutes."]}}